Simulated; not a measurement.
{"formula": "UBiSb", "space_group": "P4/nmm", "property": "relaxed structure and formation energy", "method": {"name": "r²SCAN+rVV10", "program": "dft", "known_error": "On compounds of Pa to Cm in our tests, with or without rVV10, it missed over 50 measured formation enthalpies by 0.07 to 0.08 eV per atom and 147 volumes by 2.2% on average."}, "notes": ["A learned potential took the relaxation's first steps, and DFT finished it. No distortion of lower symmetry was looked for, except any that an order of spins or orbitals brings, so the crystal may be unstable against one.", "The values with spin–orbit coupling rest on a further run, with no atom moved and the spins started along c. All the others leave it out. With Pa to Cm we haven't tested the coupling's effect on the formation energy, which can differ much between functionals.", "The hull is built from a list of measured and predicted phases of these elements, in the same method. Most of those were relaxed by a learned potential and then loosely by DFT, which in a few left the potential's cell as it was.", "In our tests the cohesive energies of Th to Cm missed by up to 1 eV per atom.", "Without spin–orbit coupling, which lowers free atoms of Tl, Pb, Bi and Po, the cohesive energy is too high.", "The states at the Fermi level are averaged over about 0.1 eV.", "Our list of phases has no other structure of this formula, so none was compared.", "A partly filled 5f shell has several states in r²SCAN, and a calculation can end in one that is up to 0.1 eV per atom above the lowest, with another gap and another ranking of the magnetic orders. In our tests, r²SCAN's volumes for metals with moments on uranium ran from 4% too small to 7% too large.", "The moments on uranium are the spins alone, without the orbital moment, which opposes the spin and is usually as large or larger. The real moments on uranium, and their order, may be quite different, and in many such metals they vanish.", "Uranium has no stable isotope, so this crystal is radioactive.", "DFT can miss strong correlation in the 5f bands of uranium, so the real states at the Fermi level may be quite different.", "r²SCAN+rVV10 can give a metal moments that are too large, or that the real one lacks, and can choose the wrong order."], "caution": "Some of these results are doubtful; see the notes after them.", "structure": {"origin_choice": 2, "cell": {"a": 4.417, "c": 8.979}, "sites": [["U", "2c", 0.25, 0.25, 0.2932], ["Bi", "2a", 0.75, 0.25, 0], ["Sb", "2c", 0.25, 0.25, 0.6439]], "relaxed_in": "r²SCAN+rVV10", "before_relaxation": {"source": "a calculated one from the Materials Project", "space_group": "P4/nmm", "origin_choice": 2, "cell": {"a": 4.42, "c": 8.824}, "sites": [["U", "2c", 0.25, 0.25, 0.2935], ["Bi", "2a", 0.75, 0.25, 0], ["Sb", "2c", 0.25, 0.25, 0.647]]}}, "values": {"formation_energy_eV_per_atom": -0.413, "energy_above_hull_meV_per_atom": 22, "cohesive_energy_eV_per_atom": 4.2, "band_gap_eV": 0.0, "states_at_fermi_level_per_eV_per_atom": 0.51, "unenhanced_sommerfeld_coefficient_mJ_per_K2_per_mol_of_atoms": 1.19, "density_g_per_cm3": 10.78, "volume_Å3_per_atom": 29.2, "magnetic_order": "antiferromagnetic", "kind_of_order_is_decided_in_this_method": true, "net_moment_μB_per_formula_unit": 0.0, "formation_energy_with_spin_orbit_eV_per_atom": -0.414, "band_gap_with_spin_orbit_eV": 0.0, "states_at_fermi_level_with_spin_orbit_per_eV_per_atom": 0.58, "dimensions_of_bonding": 3, "is_polar": false, "nearest_neighbours_Å": {"Bi–Bi": 3.12, "U–Sb": 3.15}, "neighbours": {"U": "5 Sb (1 at 3.15 and 4 at 3.17 Å) and 4 Bi at 3.44 Å", "Bi": "4 Bi at 3.12 Å and 4 U at 3.44 Å", "Sb": "5 U (1 at 3.15 and 4 at 3.17 Å) [square pyramid]"}, "shortest_distances_of_other_pairs_Å": {"Bi–Sb": 3.89}, "lowest_mixture_of_other_formulas": [{"formula": "U4Sb5", "space_group": "P6_3/mcm", "share_of_atoms": 0.6, "formation_energy_eV_per_atom": -0.635, "structure_is_by_analogy": true}, {"formula": "UBi2", "space_group": "P4/nmm", "share_of_atoms": 0.2, "formation_energy_eV_per_atom": -0.271}, {"formula": "Bi", "share_of_atoms": 0.2}], "energy_above_that_mixture_meV_per_atom": 22}, "notes_on_the_results": {"notes": ["The formation energy is relative to α-U, rhombohedral Bi and rhombohedral Sb.", "The relaxed crystal is itself among the listed phases, one from the Materials Project, and the Materials Project or the COD lists a sample in its space group.", "In its magnetic order, a distortion strains the crystal by up to 1.5% and shifts atoms by up to 0.03 Å, which is averaged out in the structure that is given."]}, "run_times": {"relaxation_and_ground_state": ["r²SCAN+rVV10 single point, 8 runs (6 atoms): from 25 s (75 k-points, spin-polarised) to 2.1 min (512 k-points, spin-polarised) on 4 vCPUs (AMD EPYC), summing to 9.5 min.", "r²SCAN+rVV10 single point, 8 runs (12 atoms, spin-polarised): from 31 s (150 k-points, light settings) to 8.9 min (192 k-points, light settings) on 16 vCPUs (AMD EPYC), summing to 25 min.", "r²SCAN+rVV10 relaxation, 6 runs (spin-polarised): from 42 s (6 atoms, 216 k-points, 5 steps) to 6.5 min (12 atoms, 108 k-points, 6 steps) on 16 vCPUs (AMD EPYC), summing to 24 min.", "r²SCAN+rVV10 single point with band energies (12 atoms, 252 k-points, bands at 194 k-points, spin-polarised): 4.9 min on 16 vCPUs (AMD EPYC).", "r²SCAN+rVV10 single point with density of states (12 atoms, 72 k-points, 576-point k-mesh for the density of states, spin-polarised): 2.6 min on 16 vCPUs (AMD EPYC).", "r²SCAN+rVV10+SOC single point with density of states (12 atoms, 72 k-points, 576-point k-mesh for the density of states): 15 min on 16 vCPUs (AMD EPYC).", "Together these used 20 vCPU-hours."]}}